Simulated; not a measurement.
{"formula": "C2H2AgClN2S2", "space_group": "P2_12_12_1", "property": "effective masses", "method": {"name": "r²SCAN+rVV10 without spin–orbit coupling or phonons, as the bare bands' conductivity masses, averaged over each edge's carriers at 300 K", "program": "The DFT code and BoltzTraP2 26.3.1"}, "notes": ["The layers lie in the ab plane.", "A carrier's mass is the harmonic mean over directions.", "The distance to the next band is the least at one k-point, among the states within 0.1 eV of the edge.", "Spin–orbit coupling splits a degenerate valence top, and can make the holes' density-of-states mass lighter.", "Values are capped at 50 mₑ. A heavier mass is only rough, and the interpolation's noise can make it far too light.", "Coordinates of k are in the reciprocal axes of the conventional cell.", "The remaining notes are on the crystal's structure and ground state.", "r²SCAN+rVV10 puts Cu's and Ag's filled d levels too high, so such a compound's gap is typically 0.6 to 1.1 eV too narrow, and can close."], "caution": "Some of these results are doubtful; see the notes after them.", "structure": {"cell": {"a": 3.854, "b": 8.415, "c": 18.493}, "sites": [["Ag", "4a", 0.035, 0.0306, 0.1881], ["C", "4a", 0.0315, 0.0264, 0.9415], ["C", "4a", 0.2266, 0.3537, 0.6482], ["N", "4a", 0.0465, 0.8799, 0.962], ["N", "4a", 0.099, 0.2855, 0.5887], ["H", "4a", 0.1313, 0.1227, 0.974], ["H", "4a", 0.0963, 0.1645, 0.58], ["S", "4a", 0.0775, 0.74, 0.2181], ["S", "4a", 0.1583, 0.5565, 0.6422], ["Cl", "4a", 0.0245, 0.4129, 0.9048]], "relaxed_in": "r²SCAN+rVV10", "starting_structure": "a measured one from the Crystallography Open Database"}, "values": {"electron_mass_mₑ": 3.4, "electron_masses_by_direction_mₑ": {"along b": 1.5, "along a": 5.0, "along c": "over 50"}, "electron_mass_within_layers_mₑ": 2.3, "electron_density_of_states_mass_mₑ": 5.0, "effective_density_of_conduction_states_at_300_K_per_cm3": 2.8e+20, "conduction_bottom_at": "zone-boundary point k = (0.5, 0, 0)", "distance_to_the_next_conduction_band_eV": 0.0, "hole_mass_mₑ": 2.4, "hole_masses_by_direction_mₑ": {"along b": 1.0, "along a": 3.4, "along c": "over 50"}, "hole_mass_within_layers_mₑ": 1.6, "hole_density_of_states_mass_mₑ": 3.8, "effective_density_of_valence_states_at_300_K_per_cm3": 1.9e+20, "valence_top_at": "zone-boundary point k = (0, 0, 0.5)", "distance_to_the_next_valence_band_eV": 0.0}, "ground_state": {"method": "r²SCAN+rVV10", "program": "dft", "energy_above_hull_meV_per_atom": 237, "magnetic_order": "none"}, "notes_on_the_results": {"notes": ["Electrons, whose edge lies at the zone-boundary point k = (0.5, 0, 0): 1.50 mₑ along b, 5.01 along a and 160 along c, with a harmonic mean of 3.43. Within the layers the mass runs from 1.50 mₑ along b to 5.01 along a, with a harmonic mean of 2.30. Their density-of-states mass, with all bands and valleys, is 4.99 mₑ. Two bands meet at the edge, to within 5 meV.", "Holes, whose edge lies at the zone-boundary point k = (0, 0, 0.5): 1.04 mₑ along b, 3.35 along a and 230 along c, with a harmonic mean of 2.36. Within the layers the mass runs from 1.04 mₑ along b to 3.35 along a, with a harmonic mean of 1.58. Their density-of-states mass, with all bands and valleys, is 3.80 mₑ. Two bands meet at the edge, to within 5 meV."], "on_the_method": {"known_error": "We have no test on bands as narrow as its electrons', whose masses depend strongly on the functional, and whose real carriers often hop as small polarons, while in our tests the holes' masses of nine semiconductors were 13% off HSE06's."}}, "run_times": {"this_property": ["r²SCAN+rVV10 single point with band energies, 5 runs (40 atoms, 16 k-points): from 15 s (bands at 30 k-points) to 1.8 min (bands at 320 k-points) on 16 vCPUs (AMD EPYC), summing to 5.8 min.", "r²SCAN+rVV10 single point with band energies (40 atoms, 16 k-points, bands at 1 k-point): 22 s on 4 vCPUs (AMD EPYC).", "BoltzTraP2, band interpolation and Boltzmann transport (40 atoms, 12 bands, 358 irreducible k-points): 5 s on 4 vCPUs (AMD EPYC).", "Together these used 94 vCPU-minutes."]}}